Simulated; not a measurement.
{"formula": "InGa3N4", "space_group": "P3m1", "property": "point defect", "of": {"defect": "N on Ga's site", "site": ["Ga", "1b", "1/3", "2/3", 0.7387]}, "method": {"name": "r²SCAN supercell at one k-point, searched from several starting structures in PBEsol, corrected for its size, and set against HSE06's band edges", "program": "VASP 6.6.1, with our DFT code for the band edges and the permittivity, and pydefect 0.10.1 for the correction"}, "notes": ["Only the nearest neighbours are listed, so longer bonds may be left out."], "caution": "Some of these results are doubtful; see the notes after them.", "structure": {"cell": {"a": 3.267, "c": 10.718}, "sites": [["In", "1a", 0, 0, 0], ["Ga", "1a", 0, 0, 0.4997], ["Ga", "1b", "1/3", "2/3", 0.2605], ["Ga", "1b", "1/3", "2/3", 0.7387], ["N", "1a", 0, 0, 0.2031], ["N", "1a", 0, 0, 0.6814], ["N", "1b", "1/3", "2/3", 0.4422], ["N", "1b", "1/3", "2/3", 0.9181]], "relaxed_in": "r²SCAN", "starting_structure": "a calculated one from the Alexandria database"}, "values": {"host_band_gap_eV": 1.86, "stable_charges": [2, 0], "further_charges_may_be_stable": true, "transition_levels": [{"charges": "+2/0", "above_valence_band_eV": 0.99, "below_conduction_band_eV": 0.87}], "formation_energy_with_fermi_level_at_valence_band_top_eV": {"+2": 3.92, "+1": 4.96, "0": 5.9}, "formation_energy_with_fermi_level_in_mid_gap_eV": 5.78, "growth_for_these_energies": {"chemical_potentials_from_elements_at_0_K_eV": {"N": -0.2, "Ga": -1.11}, "in_equilibrium_with": ["the phases into which the crystal would decompose, in its place", "elemental In", "solid GaN from the Materials Project", "solid InN from the Materials Project"]}, "capture_of_a_carrier": {"charge_before": 0, "captures": "hole", "zero_phonon_line_eV": 0.94, "relaxation_energy_eV": 0.74, "mean_phonon_energy_meV": 64, "huang_rhys_factor": 11.6, "classical_barrier_to_nonradiative_capture_eV": 0.01, "emission_peak_if_radiative_eV": null, "emission_width_at_300_K_eV": null}}, "ground_state": {"method": "r²SCAN", "program": "our DFT code", "energy_above_hull_meV_per_atom": 64, "magnetic_order": "none"}, "notes_on_the_results": {"notes": ["Charges from +2 to 0 were calculated, in a supercell of 72 atoms whose images lie 9.8 Å apart. There, at one mean-value k-point, away from Γ, VASP relaxed 16 defect structures with PBEsol, and then, with r²SCAN, the best at each charge that the defect held. A relaxation stops, often at its first step in the second functional, once it is predicted to gain under 4 meV more in the first or 8 meV in the second, and that gain is counted. One that runs out of steps may have up to 50 meV left. The size correction (after Kumagai and Oba) uses a static permittivity of 10.8 to 11.2 by axis. Of three sites it is on the one that is lowest at a charge of +2, by 0.65 and 1.62 eV in PBEsol. Its other charges were started only there, and on another site its levels may differ.", "Aligned by the mean electrostatic potential, HSE06's valence-band top lies 0.54 eV below r²SCAN's, and its conduction-band bottom 0.26 eV above r²SCAN's, whose gap is 1.05 eV with the supercell's settings. Unless it is said below, a deep level stays put while those edges move, so its depth changes by that edge's shift.", "The level (+2/0) takes more than one electron at once, but there the charge +1 lies 0.05 eV higher, so near that a negative U isn't shown.", "At a charge of +2, it has 3 N at 1.31 to 1.44 Å, where Ga had 4 N at 1.92 to 1.98 Å (of which 1 N is now 2.40 Å away), and lies 0.6 Å off the site, and one N atom has moved 2.3 Å off its site, and two N have formed a bond of 1.38 Å. At a charge of 0, it has 3 N at 1.32 to 1.68 Å, where Ga had 4 N at 1.92 to 1.98 Å (of which 1 N is now 2.50 Å away), and lies 0.4 Å off the site, and one N atom has moved 1.8 Å off its site, and two N have formed a bond of 1.50 Å.", "By these energies the crystal can't form from N₂ at 1000 K and 1 bar (−1.03 eV for N), so, of the growths that its competing phases allow, the one that needs the least of that gas is taken, whether or not it is the best. These energies put the crystal 64 meV per atom above its competing phases of other formulas, so it is taken as level with them, which narrows the chemical potentials' range or fixes them.", "At a charge of 0 the defect can capture a hole from the valence-band top, which frees 0.94 eV. The atoms then move, by 2.6 amu^½ Å in mass-weighted distance, and give 0.74 eV to phonons, so the emission peaks at 0.20 eV. Of that relaxation, 0.15 eV is the correction for the cell's size, mostly for the ions' polarisation beyond it. The motion and its forces are only those within the cell. By the forces that set off that motion, the phonons' mean energy is 64 meV, and so the Huang–Rhys factor is 12. That makes the band 0.51 eV wide at half its height in the cold, and 0.56 eV at 300 K. The two states' parabolas cross 0.01 eV up, which is the classical barrier to capture without light. Any error in HSE06's gap passes into these energies. This capture is at the level (+1/0), 0.94 eV above the valence-band top and 0.92 eV below the conduction-band bottom. That isn't among the levels above, since the state at a charge of +1 misses being stable by 0.05 eV where it comes nearest. In that state, with one unpaired electron and 60% of the atoms' spin on two N, it has 3 N at 1.36 to 1.50 Å, where Ga had 4 N at 1.92 to 1.98 Å (of which 1 N is now 2.46 Å away), and lies 0.5 Å off the site, and one N atom has moved 2.0 Å off its site, and two N have formed a bond of 1.44 Å. Stiff modes rule the phonons' mean energy, so the Huang–Rhys factor is a lower bound. By these energies so much of what the capture frees goes to phonons that it would hardly give light, so its peak and width are only for information. In our tests in GaN, this method's emission peaks were 0.15 to 0.9 eV too low.", "No run was made at a negative charge, since the search stops where PBEsol shows no level of the defect's own for more electrons, so such a state isn't ruled out.", "No growth is in equilibrium with so unstable a crystal. Its own atoms' chemical potentials are on average 0.06 eV higher than those that are used, and one element's may be many times that, which would shift the formation energies, but not the levels.", "The remaining notes are on the crystal's structure and ground state.", "At its size, the gap in r²SCAN is typically 20 to 40% too narrow, by our tests, and can be under half the real one."], "on_the_method": {"known_error": "This sort of defect wasn't checked systematically, but donors' levels deeper than 0.1 eV were 0.4 eV from measured ones on average, and anion vacancies' 0.6 eV; formation energies were 0.5 eV off for Schottky and Frenkel pairs, nearly all in halides, and a like calculation of neutral oxygen vacancies was 0.8 eV off."}}, "run_times": {"this_property": ["Our DFT code, r²SCAN single point (8 atoms, 144 k-points): 4 s on 4 vCPUs (AMD EPYC).", "Our DFT code, HSE06 single point (8 atoms, 192 k-points): 21 s on 16 vCPUs (AMD EPYC).", "Our DFT code, r²SCAN single point with band energies (8 atoms, 225 k-points, bands at 4 k-points): 5 s on 4 vCPUs (AMD EPYC).", "Our DFT code, r²SCAN DFPT Γ-point phonons, permittivity and Born charges with their ground state (8 atoms, 225 k-points, 972-point k-mesh for the density and further k-points of its own for the field's response): 68 s on 16 vCPUs (AMD EPYC).", "pydefect, finite-size charge corrections, 13 runs: 2 to 3 s each on 4 vCPUs (AMD EPYC), summing to 30 s.", "Its runs, timed or not, include those on the perfect crystal, and any on an element, but not those behind its hull of competing phases."]}}